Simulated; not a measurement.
{"formula": "Ag3AuS2", "space_group": "R32", "property": "Raman spectrum", "method": {"name": "harmonic modes at Γ, from force constants, Born charges and Raman tensors by perturbation theory in r²SCAN, with Placzek's formula for a powder's areas at 532 nm and 300 K, off resonance", "program": "The DFT code, with our own scripts for the modes, their symmetries and their areas", "known_error": "In our tests on 40 insulators, half of 110 measured Raman lines were met within 1.4%, and nine in ten within 7%; the line of largest area was the one that is measured strongest in 8 of 10 crystals (whose spectra we took from memory), and no efficiency was set against a measured one."}, "notes": ["Strongest means of largest area. Widths aren't calculated, and a narrow line may stand taller.", "Stability away from Γ wasn't calculated.", "The values leave out spin–orbit coupling.", "The remaining notes are on the crystal's structure and ground state.", "r²SCAN puts Cu's and Ag's filled d levels too high, so such a compound's gap is typically 0.6 to 1.1 eV too narrow, and can close."], "caution": "Some of these results are doubtful; see the notes after them.", "values": {"lines_allowed_by_symmetry": 7, "strongest_line_cm-1": 55, "strongest_line_percent_of_area": 55, "strongest_line_efficiency_1e-9_per_cm_per_sr": 4900, "total_efficiency_1e-9_per_cm_per_sr": 8900, "lines": [{"frequency_cm-1": 33, "symmetry": "E", "area_percent_of_strongest": null, "kinetic_energy_and_motion": "Ag 88%"}, {"frequency_cm-1": 55, "symmetry": "A1", "area_percent_of_strongest": 100, "kinetic_energy_and_motion": "Ag 100%"}, {"frequency_cm-1": 75, "symmetry": "E", "area_percent_of_strongest": 24, "kinetic_energy_and_motion": "Ag 59%, Au 38%"}, {"frequency_cm-1": 93, "symmetry": "E", "area_percent_of_strongest": 36, "kinetic_energy_and_motion": "Ag 74%, Au 23%"}, {"frequency_cm-1": 277, "symmetry": "E", "area_percent_of_strongest": 7, "kinetic_energy_and_motion": "S 96%; stretches Ag–S"}, {"frequency_cm-1": 320, "symmetry": "E", "area_percent_of_strongest": 10, "kinetic_energy_and_motion": "S 80%, Ag 20%; stretches Ag–S"}, {"frequency_cm-1": 338, "symmetry": "A1", "area_percent_of_strongest": 6, "kinetic_energy_and_motion": "S 100%; stretches Au–S"}], "optical_modes_by_where_symmetry_allows_them": {"Raman": "2A1", "infrared": "3A2", "Raman and infrared": "5E"}, "mean_electronic_permittivity": 7.42}, "structure": {"cell": {"a": 7.599, "c": 8.558}, "sites": [["Ag", "9d", 0.6073, 0, 0], ["Au", "3a", 0, 0, 0], ["S", "6c", 0, 0, 0.2684]], "relaxed_in": "r²SCAN", "starting_structure": "a calculated one from the Alexandria database"}, "ground_state": {"method": "r²SCAN", "program": "dft", "energy_above_hull_meV_per_atom": 21, "magnetic_order": "none"}, "notes_on_the_results": {"notes": ["Its lines under 50 cm⁻¹ aren't counted among the strongest, in the shares or in the efficiencies. They lie close to the laser's own line, and their areas go nearly as the inverse square of an unsure frequency. As calculated, and in percent of the strongest line above 50 cm⁻¹, the area is 105 at 33 cm⁻¹.", "With a least direct gap of only 1.75 eV in r²SCAN, the Raman strengths are rough, and in our test a gap of 1.2 eV gave ZnO the wrong strongest line. They grow fast as a gap narrows, so any error in the gap shows in them, and a laser of 2.33 eV that is near the real gap, or above it, gives other strengths, by resonance.", "Polar modes are given at their transverse frequencies, with only the Raman area that is scattered near those. Their longitudinal and oblique waves scatter at other frequencies, up to 353 cm⁻¹, and are left out of the lines, the total and the shares.", "The remaining notes are on the crystal's structure and ground state.", "Another structure of this formula, one from the Materials Project in space group I4_132, lies 15 meV per atom below the crystal."]}, "run_times": {"this_property": ["r²SCAN DFPT Γ-point phonons, permittivity and Born charges with their ground state (6 atoms, 5×5×5 k-mesh, 6×6×6 k-mesh for the field's response in a reduced basis): 1.7 min on 16 vCPUs (AMD EPYC).", "r²SCAN DFPT Γ-point phonons with their ground state (6 atoms, 500 k-points): 5.5 min on 16 vCPUs (AMD EPYC).", "r²SCAN DFPT Raman tensors and χ⁽²⁾ with their ground state (6 atoms, 5×5×5 k-mesh, 8×8×8 k-mesh for the field's response in a reduced basis): 10 min on 16 vCPUs (Intel Xeon).", "Together these used 4.6 vCPU-hours."]}}